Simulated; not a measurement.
{"formula": "(SF3)(BF4)", "space_group": "Pnma", "property": "effective masses", "method": {"name": "r²SCAN+rVV10 without spin–orbit coupling or phonons, as the bare bands' conductivity masses, averaged over each edge's carriers at 300 K", "program": "The DFT code and BoltzTraP2 26.3.1"}, "notes": ["A carrier's mass is the harmonic mean over directions.", "The distance to the next band is the least at one k-point, among the states within 0.1 eV of the edge.", "Values are capped at 50 mₑ. A heavier mass is only rough, and the interpolation's noise can make it far too light.", "Coordinates of k are in the reciprocal axes of the conventional cell.", "The remaining notes are on the crystal's structure and ground state.", "In a crystal of molecules, the gap in r²SCAN+rVV10 was typically 35 to 45% narrower than by G₀W₀ in our tests."], "structure": {"cell": {"a": 9.142, "b": 5.488, "c": 8.836}, "sites": [["B", "4c", 0.0163, 0.25, 0.1674], ["S", "4c", 0.2753, 0.25, 0.6105], ["F", "4c", 0.0733, 0.25, 0.0222], ["F", "4c", 0.2118, 0.25, 0.7701], ["F", "4c", 0.3625, 0.25, 0.3383], ["F", "8d", 0.0648, 0.0418, 0.2459], ["F", "8d", 0.1802, 0.0412, 0.5495]], "relaxed_in": "r²SCAN+rVV10", "starting_structure": "a measured one from the Crystallography Open Database"}, "values": {"electron_mass_mₑ": 7.5, "electron_masses_by_direction_mₑ": {"along b": 3.5, "along a": 11, "along c": 46}, "electron_density_of_states_mass_mₑ": 10, "effective_density_of_conduction_states_at_300_K_per_cm3": 8.1e+20, "conduction_bottom_at": "zone-boundary point k = (0, 0.5, 0.5)", "distance_to_the_next_conduction_band_eV": 0.0, "hole_mass_mₑ": 13, "hole_masses_by_direction_mₑ": {"along b": 4.8, "along a": "over 50", "along c": "over 50"}, "hole_density_of_states_mass_mₑ": 21, "effective_density_of_valence_states_at_300_K_per_cm3": 2.4e+21, "valence_top_at": "near k = (0.01, 0.4, 0.01)", "distance_to_the_next_valence_band_eV": 0.0}, "ground_state": {"method": "r²SCAN+rVV10", "program": "dft", "energy_above_hull_meV_per_atom": 0, "magnetic_order": "none"}, "notes_on_the_results": {"notes": ["Two bands meet at the conduction bottom, to within 5 meV.", "Holes, whose edge lies at a point near k = (0.01, 0.4, 0.01): 4.79 mₑ along b, 59 along a and 90 along c, with a harmonic mean of 12.7. Their density-of-states mass, with all bands and valleys, is 20.6 mₑ. At the edge's own wavevector, the next band lies 0.04 eV lower. Among the states within 0.1 eV of the edge, that vertical distance falls to zero.", "The remaining notes are on the crystal's structure and ground state.", "Its volume ends 11% smaller than in the measured structure from which it began. The calculation leaves out thermal and zero-point expansion."], "on_the_method": {"known_error": "We have no test on crystals of molecules or on bands as narrow as its electrons' and holes', whose masses depend strongly on the functional, and whose real carriers often hop as small polarons."}}, "run_times": {"this_property": ["r²SCAN+rVV10 single point with band energies, 5 runs (36 atoms, 24 k-points): from 12 s (bands at 48 k-points) to 42 s (bands at 320 k-points) on 16 vCPUs (AMD EPYC), summing to 2.2 min.", "r²SCAN+rVV10 single point with band energies (36 atoms, 24 k-points, bands at 1 k-point): 17 s on 4 vCPUs (AMD EPYC).", "BoltzTraP2, band interpolation and Boltzmann transport (36 atoms, 20 bands, 188 irreducible k-points): 5 s on 4 vCPUs (AMD EPYC).", "Together these used 37 vCPU-minutes."]}}